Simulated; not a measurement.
{"formula": "Pb4Zr2Sb2O13", "space_group": "Imm2", "property": "relaxed structure and formation energy", "method": {"name": "r²SCAN", "program": "dft", "known_error": "On oxides and halides in our tests, it missed measured formation enthalpies by 0.07 eV per atom and volumes by 1% on average. Its competing phases and elements may have used any of our builds. Put on one zero, their energies agreed within 0.13 meV per atom in nine of ten, but about one magnetic run in fifty ended in another state."}, "notes": ["A learned potential took the relaxation's first steps, and DFT finished it. No distortion of lower symmetry was looked for, except any that an order of spins or orbitals brings, so the crystal may be unstable against one.", "The values with spin–orbit coupling rest on a further run, with no atom moved. All the others leave it out. In our tests on four compounds of Pb, formation energies lay 0.12 eV per atom below measured enthalpies on average without the coupling, and 0.03 below with it.", "The hull is built from a list of measured and predicted phases of these elements, in the same method. Most of those were relaxed by a learned potential and then loosely by DFT, which in a few left the potential's cell as it was.", "In our tests the cohesive energies of 22 transition metals missed by 0.4 eV per atom on average, and a compound carries its elements' errors in proportion.", "Without spin–orbit coupling, which lowers free atoms of Tl, Pb, Bi and Po, the cohesive energy is too high.", "A label such as Pb1 counts that element's sites, in the structure's order.", "Our list of phases has no other structure of this formula, so none was compared.", "The relaxed crystal is itself among the listed phases, one from the Materials Project.", "The gap in r²SCAN is typically 20 to 30% too narrow, by our tests.", "With spin–orbit coupling a gap in r²SCAN is usually too narrow, so it needn't be nearer the real one than the gap without."], "structure": {"cell": {"a": 7.544, "b": 7.581, "c": 10.687}, "sites": [["Pb", "4c", 0.2455, 0, 0], ["Pb", "4d", 0, 0.251, 0.2531], ["Zr", "4d", 0, 0.2518, 0.7529], ["Sb", "4c", 0.2505, 0, 0.5027], ["O", "2a", 0, 0, 0.1316], ["O", "2a", 0, 0, 0.4367], ["O", "2a", 0, 0, 0.8392], ["O", "2b", 0, 0.5, 0.0667], ["O", "2b", 0, 0.5, 0.6777], ["O", "8e", 0.2028, 0.313, 0.8792], ["O", "8e", 0.2053, 0.1885, 0.6265]], "relaxed_in": "r²SCAN", "before_relaxation": {"source": "a calculated one from the Materials Project", "space_group": "Imm2", "cell": {"a": 7.621, "b": 7.678, "c": 10.854}, "sites": [["Pb", "4c", 0.2481, 0, 0], ["Pb", "4d", 0, 0.2503, 0.25], ["Zr", "4d", 0, 0.2509, 0.7507], ["Sb", "4c", 0.2505, 0, 0.5001], ["O", "2a", 0, 0, 0.1278], ["O", "2a", 0, 0, 0.4315], ["O", "2a", 0, 0, 0.8317], ["O", "2b", 0, 0.5, 0.0673], ["O", "2b", 0, 0.5, 0.6723], ["O", "8e", 0.2027, 0.3121, 0.8771], ["O", "8e", 0.2053, 0.1903, 0.6229]]}}, "values": {"formation_energy_eV_per_atom": -2.13, "energy_above_hull_meV_per_atom": 0, "cohesive_energy_eV_per_atom": 5.21, "band_gap_eV": 1.94, "gap_is_direct": false, "least_direct_gap_eV": 2.58, "density_g_per_cm3": 7.95, "volume_Å3_per_atom": 14.55, "magnetic_order": "none", "formation_energy_with_spin_orbit_eV_per_atom": -2.066, "band_gap_with_spin_orbit_eV": 1.81, "least_direct_gap_with_spin_orbit_eV": 2.46, "dimensions_of_bonding": 3, "is_polar": true, "nearest_neighbours_Å": {"Sb–O": 1.97, "Zr–O": 2.05, "Pb–O": 2.3}, "neighbours": {"Pb1": "7 O at 2.33 to 2.75 Å", "Pb2": "7 O (1 at 2.30 and 6 at 2.64 to 2.74 Å)", "Zr": "6 O at 2.05 to 2.12 Å [ZrO₆ octahedron, angles 85 to 94°]", "Sb": "6 O at 1.97 to 2.02 Å [SbO₆ octahedron, angles 86 to 94°]", "O1": "4 Pb (2 at 2.30 and 2 at 2.33 Å)", "O2 and O4": "2 Sb at 2.00 to 2.02 Å (139 to 140° apart) and 2 Pb at 2.73 to 2.74 Å", "O3 and O5": "2 Zr at 2.05 to 2.12 Å (128 to 134° apart) and 2 Pb at 2.53 to 2.70 Å", "O6 and O7": "1 Sb at 1.97 to 1.98 Å, 1 Zr at 2.09 to 2.11 Å (Sb–O–Zr 136°) and 2 Pb at 2.64 to 2.75 Å"}, "shortest_distances_of_other_pairs_Å": {"Pb–Pb": 3.7, "Pb–Zr": 3.75, "Zr–Zr": 3.76, "Sb–Sb": 3.76, "Zr–Sb": 3.77, "Pb–Sb": 3.78}, "lowest_mixture_of_other_formulas": [{"formula": "Pb14Sb10O39", "space_group": "Amm2", "share_of_atoms": 0.6, "formation_energy_eV_per_atom": -1.483, "structure_is_by_analogy": true}, {"formula": "ZrO2", "space_group": "P2_1/c", "share_of_atoms": 0.286, "formation_energy_eV_per_atom": -3.742, "structure_is_from": "the Materials Project"}, {"formula": "PbO", "space_group": "P4/nmm", "share_of_atoms": 0.114, "formation_energy_eV_per_atom": -1.248, "structure_is_from": "the Materials Project"}], "energy_above_that_mixture_meV_per_atom": -28}, "notes_on_the_results": {"notes": ["Through its 7 O, Pb1 shares edges with 3 Pb, 4 Zr and 2 Sb, and corners with 3 Pb. Through its 7 O, Pb2 shares edges with 3 Pb, 2 Zr and 4 Sb, and corners with 3 Pb. Through its 6 O, Zr shares edges with 6 Pb, and corners with 2 Zr (Zr–O–Zr 128 to 134°) and 4 Sb. Through its 6 O, Sb shares edges with 6 Pb, and corners with 4 Zr and 2 Sb (Sb–O–Sb 139 to 140°).", "The formation energy is relative to fcc Pb, ω-Zr (lower in r²SCAN than its usual form), rhombohedral Sb and O₂ molecules.", "No moments survive from a start with parallel spins.", "The band gap is indirect, from the zone-boundary point k = (0, 0, 1) to Γ. The least direct gap lies at Γ. Here k is in the reciprocal axes of the conventional cell."]}, "run_times": {"relaxation_and_ground_state": ["The learned potential PET-MAD, first guess at the structure, which DFT may not use (21 atoms): 11 s on 4 vCPUs (Intel Xeon).", "r²SCAN single point, 3 runs (21 atoms): from 11 s (3×3×3 k-mesh, spin-polarised) to 18 s (5×5×5 k-mesh) on 4 vCPUs, summing to 44 s.", "r²SCAN relaxation (21 atoms, 3×3×3 k-mesh, 6 steps): 18 s on 4 vCPUs (AMD EPYC 9R45).", "r²SCAN single point with band energies, 2 runs (21 atoms, 3×3×3 k-mesh): 17 s (bands at 8 k-points) and 47 s (bands at 55 k-points) on 4 vCPUs (Intel Xeon 6975P-C).", "r²SCAN+SOC single point with band energies (21 atoms, 3×3×3 k-mesh, bands at 10 k-points): 47 s on 4 vCPUs (Intel Xeon 6975P-C).", "r²SCAN+SOC single point with band energies (21 atoms, 3×3×3 k-mesh, with a search for the band edges over many further k-points): 4 s on one H100 GPU.", "Together these used 12 vCPU-minutes and 4 s of an H100."]}}